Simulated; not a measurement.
{"formula": "VFeCo2", "space_group": "R-3m", "property": "orbital make-up of the electronic states", "method": {"name": "r²SCAN, with Löwdin's projections of the states", "program": "our DFT code", "known_error": "In our tests on 61 crystals, our DFT code and VASP agreed within 0.05 eV on a centre and 1 point on a share nine times in ten, but another choice of orbitals often changes a share by 10 to 60% of itself, and typically moves a centre by 0.1 eV, or by 0.3 for an early metal's d and 0.7 for a metal's p."}, "notes": ["Our DFT code projects the states on free atoms' orbitals, made orthogonal by Löwdin's method, and our own script averages over energy, so counts and shares are approximate.", "A shell's centre is the mean energy of the middle 80% of its filled states, over all its element's atoms, and its marks are the means around their 10% and 90% points. Its count includes its share of the bonds, so a formally empty shell has one too.", "Energies are from the Fermi level, and states are counted down to −12 eV, or −17 for V 3d. A shell may have gaps between its marks, so its centre is a mean and needn't be a level. Weight in a distant band can pull a mark far out, and the centre too.", "Densities of states are of both spins, and are converged to about 5%, except beside narrow peaks and in dips. Those at the Fermi level are averaged over about 0.1 eV, so beside a steep edge they take in its tail.", "The rest of the states lies in shells that aren't named, such as most elements' outer s, or in no orbital, as between the atoms. Most metals' empty p shells aren't projected on, so their neighbours' counts and shares take in part of that weight.", "The remaining notes are on the crystal's structure and ground state.", "r²SCAN puts the magnetic metals Cr, Fe and Co too low in energy beside many of their compounds, so one that has been made can seem unstable, most of all where that element is among its competing phases.", "r²SCAN can give a metal moments that are too large, or that the real one lacks, and can choose the wrong order."], "structure": {"cell": {"a": 5.016, "c": 18.681}, "sites": [["V", "3a", 0, 0, 0], ["V", "6c", 0, 0, 0.2149], ["Fe", "9e", 0.5, 0, 0], ["Co", "18h", 0.1637, 0.8363, 0.5555]], "relaxed_in": "r²SCAN", "starting_structure": "a guess, made by putting other elements into another crystal's structure, and relaxing or resizing it with learned potentials"}, "values": {"filled_shells": {"V 3d": {"electrons_per_atom": 3.9, "centre_eV": -2.57, "lower_mark_eV": -4.6, "upper_mark_eV": -0.7}, "Fe 3d": {"electrons_per_atom": 6.8, "centre_eV": -2.77, "lower_mark_eV": -4.7, "upper_mark_eV": -0.8}, "Co 3d": {"electrons_per_atom": 7.8, "centre_eV": -2.41, "lower_mark_eV": -4.3, "upper_mark_eV": -0.8}}, "states_at_the_fermi_level_per_eV_per_atom": 0.77, "mean_states_per_eV_per_atom_in_ranges_from_the_fermi_level": {"−1.5 to 0 eV": 1.23, "−0.3 to 0 eV": 0.76, "0 to 0.3 eV": 0.76, "0 to 1.5 eV": 1.2}, "shares_at_the_fermi_level_percent": {"Co 3d": 52, "Fe 3d": 21, "V 3d": 16, "the rest": 10}, "states_at_the_fermi_level_per_eV_per_atom_of_its_element": {"V 3d": 0.5, "Fe 3d": 0.65, "Co 3d": 0.81}}, "ground_state": {"method": "r²SCAN", "program": "our DFT code", "energy_above_hull_meV_per_atom": 176, "magnetic_order": "ferrimagnetic"}, "notes_on_the_results": {"notes": ["Within 1.5 eV of the Fermi level the density of states, per eV and atom and averaged over about 0.1 eV, is highest (1.85) at +1.10 eV. Within 1.5 eV of the Fermi level it is lowest (0.65) at +0.45 eV."]}, "run_times": {"this_property": ["Our DFT code, r²SCAN single point with density of states (12 atoms, 9×9×9 k-mesh, 16×16×16 k-mesh for the density of states, spin-polarised): 2.4 min on 16 vCPUs (Intel Xeon)."]}}